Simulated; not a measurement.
{"formula": "Cu2MgSnTe4", "space_group": "I-42m", "property": "point defect", "of": {"defect": "Mg on Cu's site"}, "method": {"name": "r²SCAN+rVV10 supercell at one k-point, searched from several starting structures in PBEsol, corrected for its size, and set against HSE06's band edges", "program": "VASP 6.6.1, with our DFT code for the band edges and the permittivity, and pydefect 0.10.1 for the correction", "known_error": "This sort of defect wasn't checked systematically, but donors' levels deeper than 0.1 eV were 0.4 eV from measured ones on average, and anion vacancies' 0.6 eV; formation energies were 0.5 eV off for Schottky and Frenkel pairs, nearly all in halides, and a like calculation of neutral oxygen vacancies was 0.8 eV off."}, "notes": ["Charges from +1 to −1 were calculated, in a supercell of 48 atoms whose images lie 11.6 Å apart. There, at one mean-value k-point, away from Γ, VASP relaxed seven defect structures with PBEsol, and then, with r²SCAN+rVV10, the best at each charge that the defect held. A relaxation stops, often at its first step in the second functional, once it is predicted to gain under 4 meV more in the first or 8 meV in the second, and that gain is counted. One that runs out of steps may have up to 50 meV left. The size correction (after Kumagai and Oba) uses a static permittivity of 11.1 to 12.1 by axis, from our DFT code's perturbation theory with r²SCAN. That functional gives this crystal a direct gap of only 0.41 eV, so the permittivity is a rough one, from a coarse k-mesh that avoids the points of high symmetry.", "Only the nearest neighbours are listed, so longer bonds may be left out.", "The remaining notes are on the crystal's structure and ground state.", "The ground state's two gaps alone don't show whether spin–orbit coupling has inverted the bands.", "r²SCAN+rVV10 puts Cu's and Ag's filled d levels too high, so such a compound's gap is typically 0.6 to 1.1 eV too narrow, and can close.", "With spin–orbit coupling a gap in r²SCAN+rVV10 is usually too narrow, unless the bands are inverted, so it needn't be nearer the real one than the gap without."], "caution": "Some of these results are doubtful; see the notes after them.", "structure": {"cell": {"a": 6.197, "c": 12.299}, "sites": [["Cu", "4d", 0, 0.5, 0.25], ["Mg", "2a", 0, 0, 0], ["Sn", "2b", 0, 0, 0.5], ["Te", "8i", 0.2497, 0.2497, 0.1405]], "relaxed_in": "r²SCAN+rVV10", "starting_structure": "a calculated one from the Open Quantum Materials Database"}, "values": {"host_band_gap_eV": 0.93, "stable_charges": [1, 0], "transition_levels": [{"charges": "+1/0", "above_valence_band_eV": 0.9, "below_conduction_band_eV": 0.03, "kind": "shallow donor"}], "formation_energy_with_fermi_level_at_valence_band_top_eV": {"+1": 0.01, "0": 0.92}, "formation_energy_with_fermi_level_in_mid_gap_eV": 0.48, "growth_for_these_energies": {"favours_the_defect": "most", "chemical_potentials_from_elements_at_0_K_eV": {"Mg": -1.84, "Cu": 0.0}, "in_equilibrium_with": ["the phases into which the crystal would decompose, in its place", "solid MgTe from the Materials Project", "solid SnTe from the Materials Project", "solid Cu₅Sn₂Te₇ from the Materials Project"]}}, "ground_state": {"method": "r²SCAN+rVV10", "program": "our DFT code", "energy_above_hull_meV_per_atom": 28, "magnetic_order": "none"}, "notes_on_the_results": {"notes": ["Aligned by the mean electrostatic potential, HSE06's valence-band top lies 0.43 eV below r²SCAN+rVV10's, and its conduction-band bottom 0.10 eV above r²SCAN+rVV10's, whose gap is 0.40 eV with the supercell's settings. These values leave out spin–orbit coupling, which narrows the ground state's gap by 0.16 eV. Unless it is said below, a deep level stays put while those edges move, so its depth changes by that edge's shift.", "The level (+1/0) is shallow: no deeper state of its electron was found by a search that began in PBEsol, and a hydrogen-like model with a calculated band mass of 0.29 free-electron masses binds it by roughly 0.03 eV.", "At a charge of +1, it has 4 Te at 2.75 Å, where Cu had 4 Te at 2.57 Å.", "These energies put the crystal 28 meV per atom above its competing phases of other formulas, which is within the functional's error, so it is taken as level with them, which narrows the chemical potentials' range or fixes them.", "At a charge of −1 the extra electrons spread widely from each of the search's usual starting structures that settled in PBEsol, whose conduction band lies too low. So two distorted starting structures were relaxed again at a k-point where that band lies 0.22 eV higher. None gave a settled structure with those electrons localised in the gap. A DX centre isn't ruled out."]}, "run_times": {"this_property": ["Our DFT code, r²SCAN single point, 2 runs (8 atoms): 11 s (144 k-points) and 16 s (36 k-points) on 4 vCPUs (AMD EPYC).", "Our DFT code, r²SCAN single point with band energies, 3 runs (8 atoms): from 10 s (75 k-points, bands at 4 k-points) to 23 s (5×5×5 k-mesh, bands at 61 k-points) on 4 vCPUs (AMD EPYC), summing to 47 s.", "Our DFT code, HSE06 single point with band energies (8 atoms, 75 k-points, bands at 2 k-points): 76 s on 16 vCPUs (AMD EPYC).", "Our DFT code, HSE06 single point (8 atoms, 75 k-points): 31 s on 16 vCPUs (AMD EPYC).", "Our DFT code, r²SCAN DFPT permittivity and Born charges with their ground state (8 atoms, 32 k-points): 6.8 min on 4 vCPUs (AMD EPYC).", "Our DFT code, r²SCAN DFPT Γ-point phonons with their ground state (8 atoms, 32 k-points): 30 min on 4 vCPUs (AMD EPYC).", "pydefect, finite-size charge corrections, 6 runs: 2 to 3 s each on 4 vCPUs, summing to 17 s.", "Its runs, timed or not, include those on the perfect crystal, and any on an element, but not those behind its hull of competing phases."]}}